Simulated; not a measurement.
{"formula": "C4H9Cl3Sn", "space_group": "P2_1/m", "property": "refractive index and optical absorption", "method": {"name": "r²SCAN+rVV10 by independent particles, moved to HSE06's gap, without excitons, local fields, phonons or spin–orbit coupling", "program": "dft", "known_error": "In our tests on three crystals of molecules or rare-gas atoms the refractive index was 6 to 9% too high, partly because their relaxed cells are denser than the measured ones."}, "notes": ["Local fields, which are strong in a molecule or a molecular ion, would lower the index most along its bonds, and can halve the birefringence.", "The onsets rest on HSE06's gap, which is too narrow in such crystals, and leave out excitons, which lower a real edge and so take back much of that error, or reverse it. In our two tests, that gap lay 0.3 and 0.4 eV above the measured edge of absorption.", "If this is a halide perovskite, its gap with the coupling is far too narrow: in our tests by 0.5 eV with germanium, and in static cubic cells by 1.1 to 2.1 with tin and 1.5 with lead.", "Coordinates of k are in the reciprocal axes of the conventional cell.", "The remaining notes are on the crystal's structure and ground state.", "In a crystal of molecules, the gap in r²SCAN+rVV10 was typically 35 to 45% narrower than by G₀W₀ in our tests."], "values": {"refractive_index_at_long_wavelengths": 1.75, "electronic_permittivity": 3.06, "refractive_index_at_589_nm": 1.79, "refractive_index_at_589_nm_by_polarisation": {"perpendicular to the bc plane": 1.74, "along b": 1.74, "along c": 1.88}, "birefringence_at_long_wavelengths": 0.116, "birefringence_at_589_nm": 0.149, "abbe_number": 26, "onset_of_direct_absorption_at_1_per_μm_eV": 4.57, "onset_above_band_gap_eV": 0.07, "onset_of_direct_absorption_at_10_per_μm_eV": 4.65, "direct_absorption_at_589_nm_per_μm": 0, "efficiency_of_an_ideal_solar_cell_0.5_μm_thick_by_direct_absorption_percent": 0.0}, "structure": {"cell": {"a": 6.172, "b": 9.932, "c": 7.676, "beta": 112.59}, "sites": [["Sn", "2e", 0.0711, 0.25, 0.0025], ["C", "2e", 0.0451, 0.25, 0.7062], ["C", "2e", 0.7859, 0.25, 0.5802], ["C", "4f", 0.171, 0.1235, 0.6845], ["H", "2e", 0.772, 0.25, 0.4335], ["H", "4f", 0.0873, 0.0314, 0.7048], ["H", "4f", 0.1659, 0.1229, 0.54], ["H", "4f", 0.305, 0.6605, 0.4006], ["H", "4f", 0.3548, 0.1221, 0.7806], ["Cl", "2e", 0.7325, 0.25, 0.0727], ["Cl", "4f", 0.2821, 0.0679, 0.1893]], "relaxed_in": "r²SCAN+rVV10", "starting_structure": "a measured one from the Crystallography Open Database"}, "ground_state": {"method": "r²SCAN+rVV10", "program": "dft", "energy_above_hull_meV_per_atom": 38, "magnetic_order": "none"}, "notes_on_the_results": {"notes": ["Every transition is moved up by 0.77 eV, which makes the least direct gap 4.51 eV, as in HSE06. That is also its band gap, to within 0.02 eV.", "The transition across r²SCAN+rVV10's least direct gap, at the zone-boundary point k = (0, 0, 0.5), is forbidden or nearly so: its Kane energy 2|p|²/m is under 0.01 eV. The first transition at that point whose mean Kane energy is 1 eV or more lies 0.09 eV higher.", "Some polarisation reaches 1 per μm at 4.55 eV, and at 5.19 eV all of them do, a spread of 0.64 eV. The first polarisation lies at 8° from c and the last perpendicular to the bc plane, 84° apart.", "Up to 12 eV, the mean ε₂, smoothed by 0.1 eV, has peaks of 3.1 at 4.9 eV, 3.1 at 7.6 eV and 3.3 at 9.6 eV.", "The remaining notes are on the crystal's structure and ground state.", "Its volume ends 5% smaller than in the measured structure from which it began. The calculation leaves out thermal and zero-point expansion."]}, "run_times": {"this_property": ["HSE06 single point with band energies (34 atoms, 12 k-points, bands at 8 k-points): 25 s on 16 vCPUs (Intel Xeon).", "r²SCAN+rVV10 single point with independent-particle optics (34 atoms, 40 k-points, 156 bands, k·p interpolation between the k-points): 39 s on 16 vCPUs (Intel Xeon).", "r²SCAN+rVV10 single point with independent-particle optics (34 atoms, 40 k-points, 1 k-point for the optics, 57 empty bands): 28 s on 16 vCPUs (Intel Xeon).", "Together these used 25 vCPU-minutes."]}}